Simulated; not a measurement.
{"formula": "Ba2SbI", "space_group": "R-3m", "property": "electric field gradients and quadrupole couplings", "method": {"name": "r²SCAN+rVV10", "program": "dft", "known_error": "In our tests on 74 crystals, 83 quadrupole couplings of various elements lay typically 10% from the measured ones, and within 25% four times in five, though small ones can be far off."}, "notes": ["The gradients are for atoms at rest. Vzz is the tensor's principal value of largest size. A coupling is the size of eQVzz/h, for the isotope's tabulated quadrupole moment Q (Stone, IAEA, INDC(NDS)-0833, 2021).", "Spin–orbit coupling is left out, which can move the gradients at and beside Sb and I. In our tests it moved some heavy elements' by next to nothing, and Bi's in Bi₂Se₃ by over half.", "The remaining notes are on the crystal's structure and ground state.", "Without spin–orbit coupling, a narrow gap in r²SCAN+rVV10 of a compound of Sb, Te, Hg or Tl can be too wide as well as too narrow.", "With spin–orbit coupling a gap in r²SCAN+rVV10 is usually too narrow, so it needn't be nearer the real one than the gap without."], "structure": {"cell": {"a": 5.051, "c": 24.539}, "sites": [["Ba", "6c", 0, 0, 0.2603], ["Sb", "3a", 0, 0, 0], ["I", "3b", 0, 0, 0.5]], "relaxed_in": "r²SCAN+rVV10", "starting_structure": "a calculated one, made by putting other elements into a structure from the Materials Project or the Crystallography Open Database and relaxing it with the learned potential PET-OMat"}, "values": {"sites": {"Ba": {"Vzz_1e21_V_per_m2": 3.96, "asymmetry": 0.0, "isotope": "137Ba", "quadrupole_coupling_size_MHz": 22.6, "highest_NQR_line_MHz": 11.3}, "Sb": {"Vzz_1e21_V_per_m2": 4.88, "asymmetry": 0.0, "isotope": "121Sb", "quadrupole_coupling_size_MHz": 64.0, "highest_NQR_line_MHz": 19.2}, "I": {"Vzz_1e21_V_per_m2": -4.3, "asymmetry": 0.0, "Vzz_axis": "along c", "isotope": "127I", "quadrupole_coupling_size_MHz": 71.5, "highest_NQR_line_MHz": 21.4}}}, "ground_state": {"method": "r²SCAN+rVV10", "program": "dft", "energy_above_hull_meV_per_atom": 0, "magnetic_order": "none"}, "notes_on_the_results": {"notes": ["By Löwdin's projections, I's p orbital along the axis of Vzz holds 1.78 electrons, and the two across it 1.79 each on average. These counts move charge from anions to cations, so they compare only between sites with like neighbours, and to about 0.03 electron. In our tests an imbalance of under 0.2 electron followed the gradient poorly."]}, "run_times": {"this_property": ["r²SCAN+rVV10 single point with electric field gradients (4 atoms, 242 k-points): 19 s on 4 vCPUs (Intel Xeon).", "r²SCAN+rVV10 single point (4 atoms, 242 k-points): 13 s on 4 vCPUs (AMD EPYC).", "Together these used 2.1 vCPU-minutes."]}}